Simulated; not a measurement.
{"formula": "SrLaNiRuO6", "space_group": "Pc", "property": "band gap and magnetic moments under pressure", "method": {"name": "r²SCAN+U (U = 2.4 eV on Ni), from cells of slightly less and more volume with the shape and atoms relaxed, at 0 K", "program": "dft", "known_error": "In our tests of r²SCAN on nine mostly stiff crystals without moments, the gap's dE/d ln V was on average 1.0 eV from the measured one and its dE/dP 7 meV per GPa, though a soft crystal's error per GPa can be many times that, and those tests say nothing of a magnet's slopes."}, "notes": ["The remaining notes are on the crystal's structure and ground state.", "r²SCAN+U can choose the wrong magnetic order, or give one to a crystal that really has none."], "caution": "Some of these results are doubtful; see the notes after them.", "values": {"gap_slope_with_pressure_meV_per_GPa": -5.2, "gap_slope_with_log_volume_eV": 0.83, "least_direct_gap_slope_with_log_volume_eV": 0.43, "log_moment_slope_with_log_volume": 0.13, "hydrostatic_bulk_modulus_GPa": 160}, "structure": {"cell": {"a": 5.558, "b": 5.57, "c": 9.639, "beta": 125.3}, "sites": [["Sr", "2a", 0, 0.2232, 0], ["La", "2a", 0.488, 0.2863, 0.4989], ["Ni", "2a", 0.2438, 0.2465, 0.7498], ["Ru", "2a", 0.7447, 0.2473, 0.2499], ["O", "2a", 0.0657, 0.044, 0.2889], ["O", "2a", 0.4433, 0.4654, 0.2195], ["O", "2a", 0.5051, 0.0336, 0.7123], ["O", "2a", 0.56, 0.2624, 0.0064], ["O", "2a", 0.9174, 0.2407, 0.494], ["O", "2a", 0.9932, 0.478, 0.7823]], "relaxed_in": "r²SCAN+U (U = 2.4 eV on Ni)", "starting_structure": "a calculated one from the Materials Project"}, "ground_state": {"method": "r²SCAN+U", "program": "dft", "energy_above_hull_meV_per_atom": 0, "band_gap_eV": 1.4, "magnetic_order": "antiferromagnetic"}, "notes_on_the_results": {"notes": ["With 2% less and more volume (steps of 0.02 in ln V), and the shape and atoms relaxed, in the same magnetic order, the pressure changes by +3.36 and −3.05 GPa, which is a bulk modulus of 160 GPa. Each 1% of volume changes a by 0.26%, b by 0.43% and c by 0.30%, and the angles too.", "The r²SCAN+U gap changes by −18 meV when squeezed and by +15 meV when stretched, so dE/d ln V is 0.83 eV and dE/dP is −5.2 meV per GPa.", "The least direct gap changes by −9 meV when squeezed and by +8 meV when stretched, so its dE/d ln V is 0.43 eV and its dE/dP is −2.7 meV per GPa.", "The integral of the spin density's size, which is 0.49 μB per atom, changes by −0.27% when squeezed and by +0.25% when stretched, so d ln m/d ln V is 0.13.", "A slope of under 1 eV in the volume is within the method's error, so even its sign is unsure.", "The remaining notes are on the crystal's structure and ground state.", "The crystal has moments on Ru, which has no U, and in our tests on such compounds the gap in r²SCAN+U was typically a third of HSE06's.", "The ground state leaves out spin–orbit coupling, which is strong on Ru, and can change or remove the moments, and with them the order and any gap."]}, "run_times": {"this_property": ["r²SCAN+U relaxation in a fixed cell, 7 runs (40 atoms, 90 k-points, spin-polarised): from 2.4 min (3 steps) to 3.6 min (5 steps) on 16 vCPUs (AMD EPYC), summing to 20 min.", "r²SCAN+U single point with band energies, 3 runs (40 atoms, 90 k-points, spin-polarised): from 1.7 min (bands at 42 k-points) to 3.9 min (bands at 71 k-points) on 16 vCPUs (AMD EPYC), summing to 7.7 min.", "Together these used 7.5 vCPU-hours."]}}